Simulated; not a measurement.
{"formula": "Ti6ZnC4", "space_group": "Cmcm", "property": "orbital make-up of the electronic states", "method": {"name": "r²SCAN, with Löwdin's projections of the states", "program": "our DFT code", "known_error": "In our tests on 61 crystals, our DFT code and VASP agreed within 0.05 eV on a centre and 1 point on a share nine times in ten, but another choice of orbitals often changes a share by 10 to 60% of itself, and typically moves a centre by 0.1 eV, or by 0.3 for an early metal's d and 0.7 for a metal's p."}, "notes": ["Our DFT code projects the states on free atoms' orbitals, made orthogonal by Löwdin's method, and our own script averages over energy, so counts and shares are approximate.", "A shell's centre is the mean energy of the middle 80% of its filled states, over all its element's atoms, and its marks are the means around their 10% and 90% points. Its count includes its share of the bonds, so a formally empty shell has one too.", "In our tests against measurement (in arXiv:1505.05245 and arXiv:2007.11150), r²SCAN put the d states of Zn and Cd 1.6 to 3.2 eV too high.", "Energies are from the Fermi level, and states are counted down to −17 eV. A shell may have gaps between its marks, so its centre is a mean and needn't be a level. Weight in a distant band can pull a mark far out, and the centre too.", "Densities of states are of both spins, and are converged to about 5%, except beside narrow peaks and in dips. Those at the Fermi level are averaged over about 0.1 eV, so beside a steep edge they take in its tail.", "The rest of the states lies in shells that aren't named, such as most elements' outer s, or in no orbital, as between the atoms. Most metals' empty p shells aren't projected on, so their neighbours' counts and shares take in part of that weight."], "values": {"filled_shells": {"Ti 3d": {"electrons_per_atom": 2.8, "centre_eV": -2.39, "lower_mark_eV": null, "upper_mark_eV": -0.5}, "Zn 3d": {"electrons_per_atom": 9.9, "centre_eV": -7.28, "lower_mark_eV": -7.4, "upper_mark_eV": -7.2}, "C 2p": {"electrons_per_atom": 3.4, "centre_eV": -3.16, "lower_mark_eV": -4.8, "upper_mark_eV": -1.9}}, "states_at_the_fermi_level_per_eV_per_atom": 0.35, "mean_states_per_eV_per_atom_in_ranges_from_the_fermi_level": {"−1.5 to 0 eV": 0.48, "−0.3 to 0 eV": 0.36, "0 to 0.3 eV": 0.41, "0 to 1.5 eV": 0.43}, "shares_at_the_fermi_level_percent": {"Ti 3d": 84, "C 2p": 6, "Zn 3d": 1, "the rest": 9}, "states_at_the_fermi_level_per_eV_per_atom_of_its_element": {"Ti 3d": 0.54, "Zn 3d": 0.027, "C 2p": 0.061}}, "structure": {"cell": {"a": 3.115, "b": 10.325, "c": 16.296}, "sites": [["Ti", "4a", 0, 0, 0], ["Ti", "4c", 0, 0.1448, 0.25], ["Ti", "8f", 0, 0.2741, 0.5773], ["Ti", "8f", 0, 0.4655, 0.1487], ["Zn", "4c", 0, 0.8415, 0.25], ["C", "8f", 0, 0.091, 0.1219], ["C", "8f", 0, 0.3614, 0.0403]], "relaxed_in": "r²SCAN", "starting_structure": "a calculated one from the Alexandria database"}, "ground_state": {"method": "r²SCAN", "program": "our DFT code", "energy_above_hull_meV_per_atom": 29, "magnetic_order": "none"}, "notes_on_the_results": {"notes": ["Part of Ti 3d lies far down, among the s bands, which pull its lower mark down to −6.8 eV, so that isn't given as a value.", "Within 1.5 eV of the Fermi level the density of states, per eV and atom and averaged over about 0.1 eV, is highest (0.71) at −0.85 eV. It stays above half of that from −1.28 to −0.18 eV. Within 1.5 eV of the Fermi level it is lowest (0.26) at the lower end of that range."]}, "run_times": {"this_property": ["Our DFT code, r²SCAN single point with density of states (22 atoms, 432 k-points, 1,936-point k-mesh for the density of states): 67 s on 16 vCPUs (AMD EPYC)."]}}